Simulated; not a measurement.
{"material": "Sc₃RuC₄ on BeTe(110)", "family": "metallic compounds on III–V and II–VI semiconductors", "design": {"semiconductor": "BeTe", "face": "(110)", "contact": "Sc3RuC4"}, "name": "Sc₃RuC₄ on BeTe(110)", "semiconductor": "BeTe", "semiconductor_face": "(110)", "contact": "Sc3RuC4", "contact_structure": "relaxed from COD 4302610", "contact_space_group": "Immm", "spin": "none, so any magnetic order is left out", "terminating_element": null, "segregated_element": null, "method": "Periodic cells of alternating semiconductor and contact, each with two interfaces and its own orientation of the contact, which takes the strain. The learned potential PET-MAD chose each cell's endings and arrangement. Our DFT code then relaxed all but the semiconductor's middle in r²SCAN (PAW, 480 eV). A barrier joins r²SCAN's Fermi level to the bulk's HSE06 band edges through the electrostatic potential in that middle, with spin–orbit coupling in the valence edge. It and the interface energy are means of the cell's two interfaces. The interface energy is against the bulk semiconductor and the strained contact, whose strain energy is the learned potential's, at the chemical potentials given, which are in the middle of any range that is left free, and against the pure element for any added atoms. That with no reservoir has each cell at the potentials that favour it least, of those that the two crystals allow. A relaxation has settled once its forces are under 0.12 eV/Å and the next step promises under 0.03 eV, or once they are under 0.35 eV/Å and two steps have gained under 0.03 eV.", "check_against_measurements": {"summary": "This method failed its comparison with measurements on such contacts. Against 47 published barriers of cleanly laid contacts on III–V crystals, nearly all pure metals and two on an antimony-covered face, it was 0.30 eV off (root mean square), and 0.19 eV too low on average. The difference between two contacts on one crystal was 0.22 eV off, which is worse than the 0.17 eV of predicting none, though the difference between two semiconductors under one metal did beat that. These compounds, the ordered alloys and interface energies are unchecked. So these values are this method's, and aren't known to be a real contact's.", "properties": {}}, "notes": ["every interface is clean and at 0 K; the search lets the outer 3 to 4 Å of each crystal mix, which for a reactive metal can take up most or all of the contact, as that may be only 11 Å thick", "the search is short and can miss the lowest arrangement, and the barriers have no image lowering or band bending", "the k-mesh is shifted to leave out the zone's centre, so states at a band's very edge aren't sampled; a negative barrier means that the Fermi level lies in the band, and its size is rough", "VASP supplied the band edges' small steps from the k-mesh to the true extrema, and the spin–orbit shift", "the comparison with measurements above has no II–VI crystal; in a separate one, electron barriers on ZnS, ZnTe and CdTe were nearly 0.4 eV too low"], "caution": "Some of these results are doubtful; see the notes after them.", "electron_barrier_eV": 1.43, "hole_barrier_eV": 0.98, "hse06_band_gap_eV": 2.41, "interface_energy_J_per_m2": -0.49, "interface_energy_with_no_reservoir_J_per_m2": 1.73, "values_are": "means over the cells", "cells_without_a_result": 0, "barrier_standard_error_eV": 0.23, "barrier_standard_error_is": "from the difference between a cell's two interfaces", "chemical_potentials_against_the_elements_eV": {"Be": -0.47, "Te": -0.47, "Sc": -0.59, "Ru": -1.76, "C": -0.44}, "cells": [{"contact_face": "(001)", "contact_strains_percent": [2.8, -1.3], "area_angstrom2": 45.3, "formula": "C30Be27Ru6Sc29Te32", "electron_barrier_eV": 1.43, "hole_barrier_eV": 0.98, "interface_energy_J_per_m2": -0.49, "rough_electron_barriers_at_the_semiconductors_upper_and_lower_faces_from_the_field_in_its_middle_eV": [1.19, 1.66], "k_mesh": [6, 4, 1], "largest_force_eV_per_angstrom": 0.151, "relaxation_settled": true, "thickest_mixed_layer_angstrom": 2.8, "contact_atoms": 65, "contact_atoms_over_3.6_angstrom_from_the_semiconductors": 47, "structure_from_the_learned_potential": {"lattice_angstrom": [[0.0, 5.66, 0.0], [-8.005, 0.0, 0.0], [-1.0, -0.954, 49.463]], "species": ["Sc", "Sc", "Sc", "C", "C", "C", "C", "C", "C", "Be", "Sc", "Sc", "Sc", "Te", "Te", "Sc", "Te", "Be", "Te", "Te", "Be", "Te", "Be", "Te", "Be", "Be", "Be", "Te", "Te", "Te", "Te", "Be", "Be", "Te", "Te", "Be", "Be", "Te", "Te", "Be", "Be", "Te", "Te", "Be", "Be", "Te", "Te", "Be", "Be", "Te", "Te", "Be", "Be", "Te", "Te", "Be", "Be", "Te", "Te", "Be", "Be", "Be", "Te", "Be", "Te", "Be", "Be", "Te", "Te", "Te", "Sc", "Te", "Te", "Sc", "Sc", "Sc", "Sc", "Sc", "Sc", "C", "C", "C", "C", "C", "C", "Ru", "Ru", "Ru", "Sc", "Sc", "Sc", "C", "C", "C", "C", "C", "C", "Sc", "Sc", "Sc", "Sc", "Sc", "Sc", "C", "C", "C", "C", "C", "C", "Ru", "Ru", "Ru", "Sc", "Sc", "Sc", "C", "C", "C", "C", "C", "C", "Sc", "Sc", "Sc"], "cartesian_positions_angstrom": [[-3.945, 2.679, -18.897], [-6.444, 0.8, -18.853], [-1.102, 4.802, -18.782], [-6.619, 4.291, -18.328], [-1.108, 1.34, -18.187], [-4.289, 0.374, -18.146], [-6.23, 3.007, -18.174], [-3.44, 4.888, -18.072], [-1.732, 2.576, -17.945], [-2.597, 3.785, -17.016], [-2.773, 0.95, -16.578], [-7.847, 2.356, -16.506], [-5.195, 4.508, -16.518], [-0.092, 5.05, -15.816], [-5.48, 2.083, -14.714], [-2.229, 4.399, -14.082], [-1.653, 1.659, -13.931], [-5.967, 2.838, -12.292], [0.0, 4.262, -12.025], [-4.013, 4.295, -11.913], [-1.978, 2.865, -11.747], [-6.005, 1.448, -10.144], [-7.967, 5.649, -10.017], [-1.99, 1.363, -9.916], [-4.031, 5.696, -9.935], [-6.008, 2.81, -8.048], [-1.989, 2.855, -7.972], [-7.982, 4.247, -8.008], [-4.015, 4.237, -7.988], [-6.004, 1.415, -6.004], [-2.001, 1.415, -6.004], [-4.002, 0.0, -6.004], [0.0, 0.0, -6.004], [-4.002, 4.245, -4.002], [0.0, 4.245, -4.002], [-2.001, 2.83, -4.002], [-6.004, 2.83, -4.002], [-2.001, 1.415, -2.001], [-6.004, 1.415, -2.001], [0.0, 0.0, -2.001], [-4.002, 0.0, -2.001], [0.0, 4.245, 0.0], [-4.002, 4.245, 0.0], [-6.004, 2.83, 0.0], [-2.001, 2.83, 0.0], [-6.004, 1.415, 2.001], [-2.001, 1.415, 2.001], [-4.002, 0.0, 2.001], [0.0, 0.0, 2.001], [-4.002, 4.245, 4.002], [0.0, 4.245, 4.002], [-2.001, 2.83, 4.002], [-6.004, 2.83, 4.002], [-2.001, 1.415, 6.004], [-6.004, 1.415, 6.004], [0.0, 0.0, 6.004], [-4.002, 0.0, 6.004], [-8.003, 4.237, 8.0], [-4.009, 4.244, 8.029], [-2.011, 2.84, 7.978], [-6.001, 2.825, 7.99], [-0.035, 5.661, 9.985], [-2.02, 1.396, 9.969], [-3.977, 5.632, 10.054], [-5.997, 1.378, 10.018], [-6.029, 3.117, 11.619], [-1.977, 2.832, 11.879], [-0.033, 4.3, 11.998], [-4.001, 4.275, 12.155], [-1.443, 1.554, 13.956], [-2.134, 4.208, 14.51], [-4.807, 2.046, 15.61], [-7.549, 5.153, 15.702], [-7.539, 2.497, 16.752], [-4.827, 4.738, 16.793], [-2.221, 0.914, 16.774], [-2.186, 3.711, 18.299], [-4.87, 1.822, 18.46], [-7.533, 5.491, 18.494], [-7.958, 3.257, 18.943], [-1.772, 0.282, 18.948], [-7.123, 2.094, 18.973], [-4.428, 4.048, 18.966], [-2.62, 1.443, 18.957], [-5.25, 5.231, 18.984], [-3.494, 2.748, 20.613], [-0.888, 4.586, 20.619], [-6.188, 0.834, 20.641], [-3.52, 5.559, 20.595], [-0.862, 1.777, 20.594], [-6.189, 3.66, 20.611], [-2.6, 1.424, 22.197], [-7.943, 3.31, 22.195], [-5.268, 5.197, 22.203], [-4.44, 4.025, 22.197], [-1.777, 0.247, 22.198], [-7.114, 2.137, 22.199], [-4.854, 1.779, 22.949], [-2.193, 3.661, 22.952], [-7.531, 5.547, 22.948], [-2.194, 0.83, 24.433], [-7.527, 2.719, 24.431], [-4.857, 4.609, 24.434], [-2.603, 4.25, 25.175], [-7.937, 0.479, 25.168], [-5.263, 2.369, 25.171], [-4.437, 1.199, 25.175], [-1.779, 3.077, 25.174], [-7.111, 4.967, 25.171], [-3.521, 5.562, 26.78], [-0.869, 1.773, 26.76], [-6.181, 3.673, 26.76], [-3.522, 2.73, 26.785], [-0.861, 4.611, 26.766], [-6.186, 0.831, 26.771], [-2.59, 4.289, 28.404], [-7.953, 0.452, 28.382], [-5.278, 2.356, 28.372], [-4.444, 1.183, 28.38], [-1.782, 3.12, 28.421], [-7.107, 4.969, 28.369], [-4.851, 4.574, 29.099], [-2.202, 0.888, 29.075], [-7.551, 2.697, 28.977]]}, "structure_relaxed_in_r2scan": {"lattice_angstrom": [[0.0, 5.66, 0.0], [-8.005, 0.0, 0.0], [-0.85, -0.824, 49.373]], "species": ["Sc", "Sc", "Sc", "C", "C", "C", "C", "C", "C", "Be", "Sc", "Sc", "Sc", "Te", "Te", "Sc", "Te", "Be", "Te", "Te", "Be", "Te", "Be", "Te", "Be", "Be", "Be", "Te", "Te", "Te", "Te", "Be", "Be", "Te", "Te", "Be", "Be", "Te", "Te", "Be", "Be", "Te", "Te", "Be", "Be", "Te", "Te", "Be", "Be", "Te", "Te", "Be", "Be", "Te", "Te", "Be", "Be", "Te", "Te", "Be", "Be", "Be", "Te", "Be", "Te", "Be", "Be", "Te", "Te", "Te", "Sc", "Te", "Te", "Sc", "Sc", "Sc", "Sc", "Sc", "Sc", "C", "C", "C", "C", "C", "C", "Ru", "Ru", "Ru", "Sc", "Sc", "Sc", "C", "C", "C", "C", "C", "C", "Sc", "Sc", "Sc", "Sc", "Sc", "Sc", "C", "C", "C", "C", "C", "C", "Ru", "Ru", "Ru", "Sc", "Sc", "Sc", "C", "C", "C", "C", "C", "C", "Sc", "Sc", "Sc"], "cartesian_positions_angstrom": [[-4.046, 2.581, -18.852], [-6.616, 0.736, -18.739], [-1.268, 4.667, -18.814], [-6.858, 4.176, -18.194], [-1.065, 1.306, -18.133], [-4.432, 0.298, -18.093], [-6.31, 2.96, -18.13], [-3.524, 4.825, -18.059], [-1.862, 2.527, -18.007], [-2.693, 3.727, -16.93], [-2.763, 0.847, -16.644], [-8.01, 2.426, -16.525], [-5.215, 4.509, -16.442], [-0.01, 5.158, -15.795], [-5.592, 2.078, -14.692], [-2.141, 4.426, -14.089], [-1.799, 1.643, -13.915], [-5.952, 2.852, -12.282], [0.001, 4.246, -11.999], [-4.014, 4.325, -11.93], [-2.012, 2.883, -11.744], [-6.005, 1.449, -10.127], [-7.973, 5.66, -10.016], [-1.996, 1.379, -9.921], [-4.026, 5.699, -9.945], [-6.008, 2.814, -8.053], [-1.994, 2.854, -7.978], [-7.988, 4.252, -8.003], [-4.016, 4.243, -7.988], [-6.004, 1.415, -6.004], [-2.001, 1.415, -6.004], [-4.002, 0.0, -6.004], [0.0, 0.0, -6.004], [-4.002, 4.245, -4.002], [0.0, 4.245, -4.002], [-2.001, 2.83, -4.002], [-6.004, 2.83, -4.002], [-2.001, 1.415, -2.001], [-6.004, 1.415, -2.001], [0.0, 0.0, -2.001], [-4.002, 0.0, -2.001], [0.0, 4.245, 0.0], [-4.002, 4.245, 0.0], [-6.004, 2.83, 0.0], [-2.001, 2.83, 0.0], [-6.004, 1.415, 2.001], [-2.001, 1.415, 2.001], [-4.002, 0.0, 2.001], [0.0, 0.0, 2.001], [-4.002, 4.245, 4.002], [0.0, 4.245, 4.002], [-2.001, 2.83, 4.002], [-6.004, 2.83, 4.002], [-2.001, 1.415, 6.004], [-6.004, 1.415, 6.004], [0.0, 0.0, 6.004], [-4.002, 0.0, 6.004], [-8.006, 4.241, 8.006], [-4.01, 4.241, 8.028], [-2.011, 2.829, 7.989], [-6.004, 2.824, 7.996], [-0.036, 5.655, 10.008], [-2.025, 1.397, 9.969], [-3.982, 5.634, 10.057], [-6.002, 1.381, 10.015], [-6.021, 3.112, 11.636], [-2.005, 2.826, 11.89], [-0.041, 4.278, 12.006], [-3.997, 4.287, 12.157], [-1.468, 1.524, 13.906], [-2.084, 4.138, 14.65], [-4.799, 2.115, 15.634], [-7.505, 5.268, 15.747], [-7.546, 2.634, 16.845], [-4.788, 4.772, 16.842], [-2.198, 0.986, 16.835], [-2.165, 3.76, 18.36], [-4.844, 1.873, 18.508], [-7.515, 5.588, 18.536], [-7.922, 3.351, 19.005], [-1.753, 0.337, 18.987], [-7.095, 2.178, 19.032], [-4.428, 4.097, 19.006], [-2.611, 1.502, 19.001], [-5.258, 5.274, 19.024], [-3.491, 2.8, 20.621], [-0.861, 4.659, 20.624], [-6.171, 0.902, 20.643], [-3.501, 5.616, 20.612], [-0.851, 1.845, 20.613], [-6.176, 3.729, 20.631], [-2.585, 1.494, 22.198], [-7.928, 3.376, 22.201], [-5.248, 5.272, 22.208], [-4.425, 4.08, 22.203], [-1.766, 0.301, 22.199], [-7.1, 2.185, 22.203], [-4.84, 1.845, 22.945], [-2.173, 3.724, 22.948], [-7.513, 5.609, 22.948], [-2.177, 0.896, 24.419], [-7.511, 2.779, 24.418], [-4.843, 4.67, 24.419], [-2.582, 4.315, 25.169], [-7.925, 0.543, 25.166], [-5.253, 2.432, 25.167], [-4.434, 1.25, 25.171], [-1.765, 3.129, 25.168], [-7.105, 5.015, 25.166], [-3.507, 5.618, 26.751], [-0.844, 1.842, 26.751], [-6.181, 3.712, 26.748], [-3.51, 2.789, 26.766], [-0.849, 4.68, 26.751], [-6.173, 0.874, 26.752], [-2.586, 4.347, 28.348], [-7.913, 0.522, 28.377], [-5.274, 2.401, 28.346], [-4.436, 1.22, 28.342], [-1.755, 3.167, 28.366], [-7.116, 5.011, 28.366], [-4.836, 4.626, 29.072], [-2.197, 0.945, 29.056], [-7.519, 2.758, 28.944]]}}], "notes_on_the_results": {"notes": ["in cell 1 the two interfaces together are rich in the semiconductor's anions, as the search could choose among a face's endings and add atoms; a real contact with fewer to draw on could have another barrier", "in its cell the two crystals have mixed, so the interface isn't abrupt: the barrier there is that of the mixed layer found, and not of the contact's own crystal and face, and the interface energy includes the heat of that reaction, as far as this thin cell and short search let it go", "the search could add or remove atoms at the chemical potentials given, as if from a reservoir, and the interface energy includes what that gained; had the two crystals been their only source, with pure elements left over, the same cells would give 1.73 J/m², or less if those elements reacted in turn"]}, "run_times": ["structure search with the learned potential PET-MAD (124 atoms): 589 s on 16 vCPUs (Intel Xeon).", "r²SCAN relaxation in our DFT code (124 atoms): 219 s on 16 vCPUs (AMD EPYC).", "r²SCAN single point in our DFT code (124 atoms): 931 s on 16 vCPUs (Intel Xeon)."]}